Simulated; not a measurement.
{"formula": "YHfGa6", "space_group": "P4/mmm", "property": "Bader charges", "method": {"name": "r²SCAN, with Bader's analysis of the density", "program": "our DFT code", "known_error": "In our tests on over 100 crystals, our DFT code's and VASP's mean charges of an element differed by 0.01 e in the median, and by about 0.3 e at most, in perchlorates, where our DFT code's match a calculation with all the electrons."}, "notes": ["Sites are numbered by element in the order of the structure's list, and are given only where an element's atoms differ by 0.05 e or more.", "A Bader charge is not an oxidation state: in a salt it's usually smaller, and in an alloy it also counts how the atoms share the space.", "Our own script averages the atoms' charges, and gives any maximum of the density on a bond between two like atoms of a non-metal or metalloid to those atoms.", "Electrons between the atoms, as in an electride, count as an atom's unless the density has a maximum there.", "The values leave out spin–orbit coupling."], "values": {"mean_charges_e": {"Y": 1.47, "Hf": 1.3, "Ga": -0.46}, "charges_of_unlike_sites_e": {"Ga1": -0.5, "Ga2": -0.42, "Ga3": -0.46}, "mean_basin_volumes_Å3": {"Y": 14.8, "Hf": 15.3, "Ga": 18.9}}, "structure": {"cell": {"a": 4.154, "c": 8.299}, "sites": [["Y", "1a", 0, 0, 0], ["Hf", "1b", 0, 0, 0.5], ["Ga", "1c", 0.5, 0.5, 0], ["Ga", "1d", 0.5, 0.5, 0.5], ["Ga", "4i", 0, 0.5, 0.2592]], "relaxed_in": "r²SCAN", "starting_structure": "a calculated one from the Alexandria database"}, "ground_state": {"method": "r²SCAN", "program": "our DFT code", "energy_above_hull_meV_per_atom": 41, "magnetic_order": "none"}, "run_times": {"this_property": ["Our DFT code, r²SCAN single point with Bader charges (8 atoms, 576 k-points): 20 s on 4 vCPUs (AMD EPYC)."]}}